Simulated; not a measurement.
{"material": "amorphous SiO₂/largely crystalline HfO₂ with an oxide layer of 50% V and 50% W", "family": "dipole layers between amorphous silica and largely crystalline hafnia", "design": {"dopant": "V", "codopant": "W", "share": 50}, "added_cations_1e14_per_cm2": {"V": 3.63, "W": 3.63}, "method": "Learned potentials made this structure. NEP89 quenched the two films, and PET-MAD relaxed them, and then, with every mass set to 25 u, melted the middle of the stack at 5000 K, held it at 3200 K for 4.5 ps, cooled it to 1400 K in 9 ps and then to 100 K, and relaxed it. r²SCAN at 500 eV (PAW, Γ point, dipole correction) then relaxed it for up to 12 steps, towards 0.12 eV/Å. Atoms tagged 0 stayed where the potentials put them, and those tagged 2 moved as one body. The undoped stacks' and crystalline oxides' values were calculated beforehand in the DFT code, with the same PAW files. A threshold shift is the vacuum step of a blank, which is the same stack with a layer of HfO₂, less this stack's. Each film's order is measured by the strongest Bragg peak of its outermost 12 cations, which is 1 in a perfect crystal. With only that many atoms, even a glass has a sizeable peak by chance. They are mostly atoms that are held during the melt, so either film can be less ordered nearer the layer. A cell counts only if a chain of bonds to oxygen joins the silica to the hafnia. By our own rule, a bond is within 1.25 times the sum of two covalent radii, or 3.1 Å for Ag, Cd, Hg, Tl, Pb, Bi and Po. This test wasn't applied to the blank's cells, or to those of the check against measurements.", "check_against_measurements": "This method missed its check: for six elements, differences between mean shifts were 0.32 V off, where 0.25 was allowed and predicting no change gives 0.44. That supports a large change's direction, and not its size. The other quantities are unchecked. No measured shift was compared for V. No measured shift was compared for W.", "limits": "There is no silicon channel, gate metal or fixed charge, and the layer was put at the interface by hand. The potentials have no explicit long-range electrostatics. PET-MAD's energies favour large dipoles more than r²SCAN's do, so it probably exaggerates differences between layers. The slab's free faces can set its gap. The melt's height is fixed by an assumed volume for each oxide, which the added thickness mostly repeats.", "zero_of_the_shifts": "The blank only adds HfO₂ to HfO₂, which should shift nothing, yet its vacuum step lies 0.26 ± 0.05 V from that of the stack with no layer, for an unknown cause. So the zero of these shifts is unsure by about that much, and those from the blank were mostly more negative than the measured ones. This layer's mean shift is negative from the blank and positive from the stack with no layer, so the calculation doesn't show which way it moves a threshold.", "threshold_shift_of_all_cells_V": {"mean": -0.227, "standard_error": 0.069, "cells": 107, "mean_from_the_stack_with_no_layer": 0.031}, "r2SCAN": {"vacuum_step_hafnia_less_silica_eV": -1.616, "slab_gap_eV": 2.245, "highest_filled_state_shares": {"O": 0.95, "Si": 0.0, "Hf": 0.05, "W": 0.0, "V": 0.0}, "lowest_empty_state_shares": {"O": 0.28, "Si": 0.0, "Hf": 0.03, "W": 0.02, "V": 0.68}, "threshold_shift_V": 0.008, "largest_force_left_eV_per_angstrom": 0.094, "dopants": {"V": {"effective_coordination_number": 3.8, "oxygen_bond_angstrom": 1.723, "share_of_its_oxygens_on_Si": 0.13, "share_of_its_oxygens_on_Hf": 0.53}, "W": {"effective_coordination_number": 4.44, "oxygen_bond_angstrom": 1.849, "share_of_its_oxygens_on_Si": 0.05, "share_of_its_oxygens_on_Hf": 0.65}}, "strongest_Bragg_peak_of_the_outermost": {"Hf": 1.0, "Si": 0.58}, "fewest_bonds_to_cut_to_part_the_films": 3, "Si_O_Si_bridges": 47, "oxygens_on_one_Si": 2, "O_O_bonds": 0}, "structure_from_the_learned_potentials": {"cell_angstrom": [10.5, 10.5, 30.0], "elements": "O O O Si O Si O Si O O O Si Si O Si O Si O O Si O O O Si Si O O O Si Si O Si O Si O Si O Si O Si O O Si O Si O O O O Si O O O O O O O O O O Si O Si O Si O O O O O Si O Hf Hf O Hf O O O O O O Hf O Hf Hf O Hf O Hf O O O O O Hf Hf Hf O O Hf O Hf O O O O Hf Hf O O O Hf O O O Hf O O Hf O O O Hf O O O O O O Hf O Hf O O O Hf O O Hf O O Hf O O O O O W W O V O O O V V V O O O O O W O O W O O O O O O O", "tags": "111010011010001111101001000000111001010101100100101101010011110010001110222112122122121111221112111212121121212122121122212221212111212212121221111111111111111111111111111111", "positions_angstrom": [[2.704, 5.766, 9.842], [3.902, 1.736, 11.75], [4.405, 0.266, 9.652], [3.048, 6.274, 8.365], [5.789, 5.881, 9.674], [3.704, 4.766, 5.9], [3.866, 1.414, 7.41], [4.357, 0.233, 11.286], [0.504, 9.257, 12.052], [5.513, 8.206, 5.285], [5.212, 3.587, 10.548], [8.765, 9.824, 6.218], [5.03, 0.634, 8.227], [2.208, 0.648, 5.461], [1.95, 8.833, 11.423], [5.875, 10.25, 11.679], [5.654, 7.281, 8.908], [5.5, 1.076, 16.786], [8.483, 1.748, 9.774], [8.962, 6.721, 6.409], [6.288, 8.403, 9.876], [8.94, 5.704, 7.689], [10.147, 10.12, 5.373], [2.975, 5.952, 11.424], [7.987, 1.631, 8.204], [7.657, 6.452, 5.438], [0.04, 3.918, 8.846], [5.44, 9.821, 7.336], [5.764, 9.775, 5.729], [8.961, 4.293, 8.485], [3.281, 9.66, 11.896], [6.701, 8.874, 11.394], [0.968, 1.327, 8.975], [3.611, 1.467, 5.81], [2.461, 5.691, 5.297], [5.763, 6.36, 12.77], [8.666, 0.412, 7.408], [9.126, 2.108, 11.249], [1.766, 6.825, 7.544], [0.865, 10.209, 9.009], [6.324, 6.992, 7.483], [7.88, 4.388, 9.743], [3.672, 3.196, 11.049], [6.371, 1.542, 8.277], [6.106, 6.777, 5.877], [9.266, 0.697, 12.008], [8.414, 3.063, 7.555], [5.112, 5.533, 5.474], [1.898, 9.266, 9.846], [1.471, 6.856, 5.935], [8.307, 8.912, 11.473], [9.947, 9.858, 9.725], [4.819, 0.511, 5.133], [4.416, 6.455, 11.919], [8.879, 8.308, 6.814], [2.54, 3.068, 9.873], [3.632, 4.993, 7.52], [3.628, 3.132, 5.487], [2.043, 7.24, 11.792], [0.146, 2.679, 11.071], [9.644, 9.784, 11.327], [6.377, 7.821, 12.573], [1.202, 9.896, 5.88], [1.726, 8.403, 5.4], [6.441, 4.667, 10.471], [1.096, 9.805, 7.484], [4.09, 7.516, 8.563], [7.354, 10.024, 5.401], [8.298, 3.128, 12.2], [7.805, 0.362, 15.686], [0.948, 2.793, 9.67], [10.402, 6.494, 5.667], [4.135, 9.37, 24.433], [9.392, 9.365, 24.445], [5.281, 0.617, 24.867], [4.17, 9.399, 21.138], [1.574, 3.983, 21.221], [0.355, 2.365, 23.048], [3.067, 9.652, 19.467], [5.607, 5.869, 23.048], [5.278, 4.12, 24.862], [0.347, 6.092, 16.808], [4.131, 5.866, 24.432], [8.137, 2.365, 22.862], [5.554, 7.493, 18.719], [1.472, 0.617, 23.33], [7.35, 0.741, 21.181], [9.615, 7.544, 18.16], [7.3, 2.64, 19.229], [7.879, 5.776, 20.702], [0.358, 9.366, 23.05], [8.133, 5.868, 22.861], [5.147, 10.251, 14.402], [9.193, 4.111, 21.023], [4.016, 4.176, 20.601], [1.467, 7.616, 23.326], [9.205, 4.712, 16.301], [2.913, 2.205, 20.768], [7.026, 4.474, 15.989], [2.841, 0.622, 24.805], [4.306, 0.26, 18.22], [0.034, 7.611, 24.86], [2.967, 5.973, 20.561], [5.277, 7.617, 24.863], [9.609, 3.981, 14.511], [9.597, 9.126, 16.75], [8.095, 0.617, 24.823], [5.544, 3.711, 19.417], [4.132, 2.366, 24.434], [4.364, 1.972, 19.24], [2.88, 5.863, 22.843], [8.065, 6.077, 14.192], [1.469, 4.115, 23.327], [2.886, 9.378, 22.845], [9.796, 5.371, 12.242], [5.612, 9.37, 23.053], [1.099, 9.254, 20.134], [1.66, 5.429, 19.067], [2.838, 4.118, 24.801], [9.389, 2.362, 24.444], [0.352, 5.864, 23.044], [7.177, 7.646, 21.239], [8.092, 7.617, 24.818], [6.723, 4.117, 23.344], [0.034, 4.114, 24.862], [1.766, 7.64, 21.202], [2.885, 2.364, 22.844], [4.3, 0.798, 21.426], [2.838, 7.619, 24.795], [2.649, 0.822, 17.156], [7.739, 9.371, 20.264], [0.587, 0.116, 18.627], [9.387, 5.863, 24.444], [8.415, 6.556, 16.723], [8.091, 4.116, 24.818], [8.141, 9.374, 22.862], [0.224, 4.131, 19.59], [0.039, 0.614, 24.865], [4.512, 7.363, 20.698], [6.727, 0.618, 23.347], [1.588, 0.575, 21.194], [5.612, 2.367, 23.054], [6.722, 7.618, 23.345], [7.582, 8.036, 18.683], [9.802, 3.708, 17.828], [6.732, 5.209, 12.034], [4.906, 3.967, 17.566], [6.35, 5.656, 19.333], [8.201, 2.418, 20.78], [5.122, 4.654, 15.913], [9.637, 8.821, 20.028], [1.157, 1.364, 17.746], [8.228, 0.162, 18.402], [7.025, 8.417, 15.346], [3.014, 4.397, 11.979], [7.089, 6.762, 15.549], [8.726, 4.656, 13.133], [9.032, 0.175, 16.943], [10.328, 1.394, 16.565], [5.771, 6.59, 16.77], [2.45, 7.981, 16.303], [4.665, 3.427, 14.833], [5.141, 9.102, 17.15], [6.054, 10.128, 15.823], [9.738, 1.904, 20.176], [5.528, 6.053, 14.356], [2.183, 6.579, 17.223], [3.233, 5.425, 16.233], [1.608, 2.554, 18.976], [5.667, 9.525, 19.651], [1.06, 7.94, 18.528], [6.79, 3.995, 21.24], [3.611, 6.735, 18.529], [9.437, 5.972, 19.457]]}, "structure_after_r2SCAN": {"cell_angstrom": [10.5, 10.5, 30.0], "elements": "O O O Si O Si O Si O O O Si Si O Si O Si O O Si O O O Si Si O O O Si Si O Si O Si O Si O Si O Si O O Si O Si O O O O Si O O O O O O O O O O Si O Si O Si O O O O O Si O Hf Hf O Hf O O O O O O Hf O Hf Hf O Hf O Hf O O O O O Hf Hf Hf O O Hf O Hf O O O O Hf Hf O O O Hf O O O Hf O O Hf O O O Hf O O O O O O Hf O Hf O O O Hf O O Hf O O Hf O O O O O W W O V O O O V V V O O O O O W O O W O O O O O O O", "tags": "111010011010001111101001000000111001010101100100101101010011110010001110222112122122121111221112111212121121212122121122212221212111212212121221111111111111111111111111111111", "positions_angstrom": [[2.681, 5.768, 9.836], [3.905, 1.737, 11.75], [4.399, 0.271, 9.649], [3.048, 6.274, 8.365], [5.777, 5.87, 9.642], [3.704, 4.766, 5.9], [3.866, 1.414, 7.41], [4.373, 0.242, 11.28], [0.524, 9.261, 12.057], [5.513, 8.206, 5.285], [5.2, 3.585, 10.54], [8.765, 9.824, 6.218], [5.03, 0.634, 8.227], [2.208, 0.648, 5.461], [1.971, 8.84, 11.428], [5.904, 10.274, 11.641], [5.652, 7.28, 8.898], [5.713, 1.01, 16.747], [8.484, 1.719, 9.768], [8.962, 6.721, 6.409], [6.297, 8.403, 9.855], [8.94, 5.704, 7.689], [10.147, 10.12, 5.373], [2.973, 5.956, 11.41], [7.987, 1.631, 8.204], [7.657, 6.452, 5.438], [0.04, 3.918, 8.846], [5.44, 9.821, 7.336], [5.764, 9.775, 5.729], [8.961, 4.293, 8.485], [3.31, 9.658, 11.899], [6.721, 8.893, 11.357], [0.988, 1.332, 8.966], [3.611, 1.467, 5.81], [2.461, 5.691, 5.297], [5.783, 6.37, 12.686], [8.666, 0.412, 7.408], [9.122, 2.078, 11.233], [1.766, 6.825, 7.544], [0.885, 10.214, 9.008], [6.324, 6.992, 7.483], [7.868, 4.37, 9.722], [3.669, 3.197, 11.055], [6.371, 1.542, 8.277], [6.106, 6.777, 5.877], [9.272, 0.685, 12.02], [8.414, 3.063, 7.555], [5.112, 5.533, 5.474], [1.919, 9.278, 9.852], [1.471, 6.856, 5.935], [8.325, 8.909, 11.442], [9.972, 9.869, 9.73], [4.819, 0.511, 5.133], [4.43, 6.456, 11.854], [8.879, 8.308, 6.814], [2.531, 3.078, 9.889], [3.632, 4.993, 7.52], [3.628, 3.132, 5.487], [2.059, 7.247, 11.796], [0.136, 2.656, 11.063], [9.665, 9.78, 11.326], [6.379, 7.838, 12.528], [1.202, 9.896, 5.88], [1.726, 8.403, 5.4], [6.429, 4.655, 10.428], [1.096, 9.805, 7.484], [4.09, 7.516, 8.563], [7.354, 10.024, 5.401], [8.258, 3.107, 12.139], [7.996, 0.309, 15.545], [0.946, 2.793, 9.667], [10.402, 6.494, 5.667], [4.175, 9.251, 24.236], [9.432, 9.246, 24.248], [5.322, 0.498, 24.67], [4.225, 9.283, 20.967], [1.608, 3.848, 21.017], [0.395, 2.246, 22.852], [3.15, 9.546, 19.279], [5.647, 5.75, 22.851], [5.318, 4.001, 24.665], [0.421, 5.999, 16.607], [4.171, 5.748, 24.235], [8.178, 2.246, 22.665], [5.635, 7.393, 18.55], [1.513, 0.498, 23.134], [7.396, 0.628, 20.995], [9.694, 7.441, 17.994], [7.33, 2.512, 19.031], [7.942, 5.662, 20.51], [0.398, 9.248, 22.853], [8.173, 5.75, 22.664], [5.325, 10.31, 14.312], [9.236, 3.979, 20.812], [4.063, 4.095, 20.404], [1.508, 7.497, 23.13], [9.279, 4.649, 16.103], [2.962, 2.1, 20.575], [7.096, 4.406, 15.765], [2.882, 0.503, 24.609], [4.451, 0.15, 18.085], [0.075, 7.492, 24.663], [3.014, 5.882, 20.348], [5.317, 7.498, 24.667], [9.71, 4.001, 14.286], [9.704, 9.002, 16.562], [8.136, 0.498, 24.627], [5.587, 3.618, 19.224], [4.172, 2.248, 24.238], [4.424, 1.883, 19.086], [2.92, 5.744, 22.646], [8.124, 6.077, 14.06], [1.509, 3.996, 23.131], [2.926, 9.259, 22.648], [9.769, 5.362, 12.006], [5.653, 9.251, 22.856], [1.175, 9.159, 19.923], [1.718, 5.307, 18.859], [2.878, 3.999, 24.604], [9.43, 2.244, 24.248], [0.393, 5.745, 22.848], [7.233, 7.524, 21.048], [8.132, 7.499, 24.621], [6.763, 3.999, 23.147], [0.074, 3.995, 24.666], [1.823, 7.539, 21.004], [2.925, 2.246, 22.647], [4.344, 0.679, 21.251], [2.878, 7.5, 24.599], [2.812, 0.685, 16.977], [7.821, 9.256, 20.107], [0.654, -0.015, 18.381], [9.427, 5.744, 24.247], [8.466, 6.447, 16.616], [8.132, 3.997, 24.621], [8.182, 9.256, 22.665], [0.276, 4.021, 19.379], [0.079, 0.495, 24.668], [4.574, 7.25, 20.52], [6.767, 0.499, 23.15], [1.632, 0.469, 20.985], [5.652, 2.248, 22.857], [6.762, 7.499, 23.148], [7.663, 7.936, 18.525], [9.809, 3.639, 17.639], [6.757, 5.22, 11.972], [4.996, 3.853, 17.362], [6.426, 5.549, 19.145], [8.246, 2.297, 20.57], [5.192, 4.588, 15.722], [9.718, 8.73, 19.841], [1.307, 1.231, 17.522], [8.344, 0.04, 18.22], [7.137, 8.366, 15.248], [3.017, 4.408, 11.983], [7.168, 6.705, 15.426], [8.752, 4.655, 12.967], [9.221, 0.074, 16.803], [10.504, 1.33, 16.352], [5.844, 6.501, 16.638], [2.512, 7.888, 16.098], [4.743, 3.381, 14.618], [5.271, 9.034, 16.989], [6.243, 10.099, 15.715], [9.775, 1.775, 19.95], [5.573, 6.036, 14.262], [2.252, 6.495, 17.031], [3.315, 5.339, 16.047], [1.67, 2.436, 18.76], [5.751, 9.422, 19.507], [1.149, 7.822, 18.342], [6.841, 3.873, 21.042], [3.667, 6.646, 18.349], [9.53, 5.886, 19.318]]}, "notes_on_the_results": {"note": "This is one small cell. Its step scatters from cell to cell by 0.6 to 1.2 V, depending on the layer, so only the mean of many is a prediction. A state's shares are as the DFT code divides it among the atoms, and another division would give other shares. In 26 of the 107 cells in the mean, cutting 3 bonds or fewer would part the two films. The other 81 have a mean shift of −0.27 ± 0.08 V."}, "run_times": ["melt and quench of 2 cells with the learned potential PET-MAD, 64 runs (174 atoms): 2,150 to 5,982 s each on 4 vCPUs (AMD EPYC, Intel Xeon).", "r²SCAN relaxation, 128 runs (174 atoms): 134 to 1,128 s each on 16 vCPUs (AMD EPYC, Intel Xeon).", "HSE06 single point (174 atoms): 727 s on 16 vCPUs (AMD EPYC)."]}